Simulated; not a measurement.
{"formula": "YGaO3", "space_group": "Pnma", "property": "core-level binding energy in X-ray photoemission", "of": {"line": "Y 3d5/2"}, "method": {"name": "HSE06 without the valence electrons' spin–orbit coupling, with a core electron taken out of one atom in a supercell of 80 atoms, and the valence electrons relaxed (ΔSCF)", "program": "dft", "known_error": "In our tests without moments, this calculation in HSE06 put 15 measured lines of elements past Ti too low by 0.4 to 2.8 eV, so only differences between one element's crystals should be set against measurements."}, "notes": ["The hole leaves the supercell charged. The DFT code adds 0.52 eV for its periodic images, with the electrons' permittivity of 4.1 to 4.2 that it gives in r²SCAN.", "Counted from the valence band's top, an energy tells as much of that top as of the atom's charge, and a spectrum that is counted from the Fermi level would lie higher.", "The energies are the calculation's own, with no measured line to set their scale. In the supercell, the DFT code's search for a lower state of the electrons was off. Satellites, vibrations and surfaces are left out.", "The remaining notes are on the crystal's structure and ground state.", "The gap in r²SCAN is typically 20 to 30% too narrow, by our tests."], "structure": {"cell": {"a": 5.535, "b": 7.547, "c": 5.256}, "sites": [["Y", "4c", 0.0671, 0.25, 0.4821], ["Ga", "4a", 0, 0, 0], ["O", "4c", 0.4651, 0.25, 0.6057], ["O", "8d", 0.197, 0.5543, 0.6952]], "relaxed_in": "r²SCAN", "starting_structure": "a calculated one from the Materials Cloud three-dimensional crystals database, as copied in the data set Massive Atomic Diversity"}, "values": {"binding_energy_from_the_valence_band_top_eV": 153.18, "counted_from": "the valence band's top"}, "ground_state": {"method": "r²SCAN", "program": "dft", "energy_above_hull_meV_per_atom": 31, "magnetic_order": "none"}, "notes_on_the_results": {"notes": ["The same calculation in plain r²SCAN gives 155.19 eV. Part of that difference is the core's own, and alike in all of the element's crystals."]}, "run_times": {"this_property": ["HSE06 single point (20 atoms, 32 k-points): 34 s on 16 vCPUs (AMD EPYC).", "r²SCAN DFPT permittivity and Born charges with their ground state (20 atoms, 54 k-points, 96-point k-mesh for the field's response in a reduced basis): 1.7 min on 16 vCPUs (AMD EPYC).", "pydefect, image-charge correction: 2 s on 4 vCPUs (AMD EPYC).", "HSE06 ΔSCF core-level binding energy from a ground state and a spin-polarised core-hole run (80 atoms, 8 k-points): 17 min on 32 vCPUs (Intel Xeon).", "r²SCAN single point (20 atoms, 32 k-points): 8 s on 4 vCPUs (Intel Xeon).", "r²SCAN ΔSCF core-level binding energy from a ground state and a spin-polarised core-hole run (80 atoms, 8 k-points): 47 s on 16 vCPUs (AMD EPYC).", "Together these used 10 vCPU-hours."]}}